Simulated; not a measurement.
{"formula": "InSe2", "space_group": "Cmcm", "property": "plasma frequency and Fermi velocity", "method": {"name": "r²SCAN", "program": "The DFT code and BoltzTraP2 26.3.1", "known_error": "In our tests on 28 metals, its plasma frequencies missed the measured ones by 13% in the median and were mostly too high, most of all in the magnets Fe and FeSn, at 1.7 and 2.6 times the measured."}, "notes": ["BoltzTraP2 interpolated the bands from 4344 irreducible k-points. The sums over the Fermi surface are at 300 K, without spin–orbit coupling. The plasma frequency is Drude's, unscreened. All electrons are taken to have one mean free path λ, which isn't calculated. Correlations that make electrons heavier are left out."], "caution": "Some of these results are doubtful; see the notes after them.", "structure": {"cell": {"a": 4.001, "b": 13.892, "c": 5.337}, "sites": [["In", "4c", 0, 0.1598, 0.25], ["Se", "4c", 0, 0.5192, 0.25], ["Se", "4c", 0, 0.7997, 0.25]], "relaxed_in": "r²SCAN", "starting_structure": "a calculated one from the Alexandria database"}, "values": {"plasma_frequency_eV": 3.23, "rms_fermi_velocity_1e5_m_per_s": 7.8, "resistivity_times_mean_free_path_1e-16_ohm_m2": 44.3, "lowest_plasma_frequency_eV": 0.75, "highest_plasma_frequency_eV": 5.35, "resistivity_times_mean_free_path_along_best_axis_1e-16_ohm_m2": 18.5, "resistivity_times_mean_free_path_along_worst_axis_1e-16_ohm_m2": 405}, "ground_state": {"method": "r²SCAN", "program": "dft", "energy_above_hull_meV_per_atom": 77, "magnetic_order": "none"}, "notes_on_the_results": {"notes": ["The plasma frequency is 5.35 eV along c, 1.43 along a and 0.75 along b, with a root mean square of 3.23. On their own k-mesh, these sums have 0.16 states per eV and atom at the Fermi level.", "The resistivity times λ is 18.5 × 10⁻¹⁶ Ω m² along c, 90.4 along a and 405 along b, with a harmonic mean of 44.3.", "Its free electrons move almost only along one direction. Such a metal often opens a gap by a Peierls distortion, which needs a larger cell or less symmetry than the relaxation allows."]}, "run_times": {"this_property": ["r²SCAN single point with band energies (6 atoms, 320 k-points, bands at 99 k-points): 17 s on 4 vCPUs (AMD EPYC).", "r²SCAN single point with band energies, 9 runs (6 atoms, 320 k-points): from 8 s (bands at 261 k-points) to 25 s (bands at 2,172 k-points) on 16 vCPUs (AMD EPYC), summing to 1.9 min.", "BoltzTraP2, band interpolation and Boltzmann transport, 4 runs (6 atoms, 4 bands): from 4 s (99 irreducible k-points) to 13 s (1,620 irreducible k-points) on 4 vCPUs (Intel Xeon), summing to 26 s.", "BoltzTraP2, band interpolation and Boltzmann transport (6 atoms, 4 bands, 4,344 irreducible k-points): 54 s on 32 vCPUs (Intel Xeon).", "Together these used 63 vCPU-minutes."]}}